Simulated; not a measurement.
{"formula": "Zr2CSb", "space_group": "P6_3/mmc", "property": "phonon-limited electrical resistivity", "method": {"name": "Harmonic phonons and their coupling to the electrons by linear response in r²SCAN, without spin–orbit coupling, and then the Boltzmann equation, whose result our own script scales to the converged plasma energy", "program": "dft", "known_error": "In our tests it gave 0.35 to 1.6 times the measured resistivities of 37 compounds, and typically 0.85 times."}, "notes": ["The mesh of phonons stands for a supercell 14 Å wide. The electrons' smearing of 0.4 eV, with which the phonons were calculated, can hide a weak charge-density wave. For the sums over the Fermi surface, the phonons and their coupling were interpolated onto a much denser mesh.", "The resistivity that is given without an axis is the inverse of the conductivity's mean over directions, the mean free path is a mean too, and the plasma energy a root mean square.", "The wire is a square one along the best of three directions at right angles, whose walls scatter every electron diffusely. Wires in other directions may differ: in our two tests on cubic metals, they gave up to 7% more in NiAl, and about twice as much in ReO₃.", "In our tests on 20 superconductors, λ in r²SCAN was typically 1.5 times the value inferred from experiment."], "caution": "Some of these results are doubtful; see the notes after them.", "values": {"resistivity_300K_microohm_cm": 27, "resistivity_by_axis_300K_microohm_cm": {"a": 25, "c": 35}, "resistivity_rise_300K_percent_per_K": 0.38, "resistivity_77K_microohm_cm": 4.1, "resistivity_of_8nm_wire_along_best_of_three_axes_300K_microohm_cm": 38, "current_weighted_mean_free_path_300K_nm": 5.0, "drude_lifetime_300K_fs": 7.6, "electronic_thermal_conductivity_by_wiedemann_franz_300K_W_per_m_K": 27, "plasma_energy_eV": 4.8, "plasma_energy_by_axis_eV": {"a": 5.1, "c": 4.2}, "root_mean_square_fermi_speed_1e6_m_per_s": 0.57, "states_of_both_spins_at_fermi_level_per_eV_per_atom": 0.49, "electron_phonon_coupling_lambda": 0.58, "transport_electron_phonon_coupling": 0.59, "phonon_energy_below_which_half_of_the_transport_coupling_lies_meV": 18, "phonon_energy_below_which_half_of_the_resistivity_at_77K_lies_meV": 14}, "structure": {"cell": {"a": 3.459, "c": 13.926}, "sites": [["Zr", "4f", "1/3", "2/3", 0.5876], ["C", "2a", 0, 0, 0], ["Sb", "2c", "1/3", "2/3", 0.25]], "relaxed_in": "r²SCAN", "starting_structure": "a calculated one, made by putting other elements into a structure from the Materials Project or the Crystallography Open Database and relaxing it with the learned potential PET-OMat"}, "ground_state": {"method": "r²SCAN", "program": "dft", "energy_above_hull_meV_per_atom": 13, "magnetic_order": "none"}, "notes_on_the_results": {"notes": ["In μΩ cm, the resistivity is 1207 times the transport coupling, λ_tr, over the square of the plasma energy in eV, times 0.92 for how fully 300 K excites the phonons, and times 0.98 for the rest: the current favours the states that scatter least, and the bands change within kT of the Fermi level. The rise with temperature and the value at 77 K are by Ziman's formula, which at 77 K lay 10 to 80% above the full Boltzmann equation in our tests.", "The mean free path isn't scaled to the converged plasma energy, and its convergence with the mesh for the Fermi surface wasn't checked. With an eighth of the points on the mesh for the Fermi surface, the resistivity comes out within 1%, and the wire's differs by under 1%. The full mesh's density of states is within 3% of the converged one. The phonons' own mesh wasn't refined. At q = (0, 0, 0.5) and q = (0.5, 0, 0.5) in the reciprocal axes of the cell that is given, where a distortion would double the primitive cell, the phonons are merely interpolated, so an instability there could be missed."]}, "run_times": {"this_property": ["r²SCAN single point, 2 runs (8 atoms): 4 s (98 k-points) and 12 s (784 k-points) on 4 vCPUs.", "r²SCAN relaxation (8 atoms, 363 k-points, 4 steps): 8 s on 4 vCPUs (Intel Xeon 6975P-C).", "r²SCAN DFPT electron–phonon coupling with its ground state, Boltzmann resistivity and Eliashberg equations (8 atoms, 128 k-points, 16-point q-mesh, 3,456-point fine k- and q-mesh): 25 min on 16 vCPUs (Intel Xeon).", "Together these used 6.7 vCPU-hours."]}}